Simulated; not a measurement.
{"conductor": "Ru (hcp)", "boundary": "Σ7 (21-30)[0001] symmetric tilt boundary", "disorientation_deg": 21.8, "guest": "O", "series": ["The resistance that guests add to the Σ7 (21-30)[0001] symmetric tilt boundary of Ru (hcp)", "The resistance that O adds to conductors' grain boundaries"], "method": "Landauer transmission at zero bias between two semi-infinite perfect crystals, from plane-wave PAW DFT in our DFT code, in r²SCAN, PBEsol and LAK (the meta-GGA of Lebeda, Aschebrock and Kümmel), all on one structure. The junction's potential comes from a slab of 110 atoms, with about 15 Å or more of each crystal, k-points that span 38 Å or more, a Gaussian smearing of 0.1 eV and no search for lower electronic states. The program then solved that slab again with Fermi–Dirac occupations at 300 K, on k-points that it chose for an error of 1% in the resistance (408 inequivalent ones in r²SCAN, where the table of runs counts the first run's). Each crystal's potential comes from a bulk run of its own. The plane waves fade out smoothly around 540 eV in r²SCAN, 510 eV in PBEsol and 570 eV in LAK. The conductance per area, G, is averaged over the electrons' energies at 300 K, with the atoms at rest, and is summed over 939 inequivalent k-points in r²SCAN, which the program refined. With G₁ and G₂ the perfect crystals' ballistic conductances, the specific resistance is 1/G − (1/G₁ + 1/G₂)/2, a formula that takes the arriving electrons' directions to be randomised. 1 fΩ m² is 10⁻¹⁵ Ω m². Those sizes and methods are of the cell with 3.28 guests per nm². The clean boundary has the same cutoffs, in its own repeat.", "structure_found_by": "The clean boundary is flat, ordered and at 0 K. 1,330 trials on interatomic potentials, ranked by the learned potential PET-MAD, proposed its forms. r²SCAN relaxed the best in a periodic bicrystal, whose boundaries are about 12 Å apart, and this is the lowest that ended soundly, or the simplest that ties with it. It was then set between two perfect crystals at r²SCAN's lattice, which were held at the offset of that bicrystal's grains, and r²SCAN relaxed the 18 Å between them again, in a slab with about 7 Å or more of each. At 1.64 guests per nm², a learned potential proposed the guest's sites, r²SCAN relaxed 18 of them, and the lowest sound one was taken. Each denser cell starts from that site in a smaller repeat, with no new search, so it needn't be the lowest form at its coverage, and whether it would form wasn't calculated. Every cell was relaxed as a bicrystal with guests at one of its two boundaries, whose grains could part and slide, and then between perfect crystals as the clean one was. The guests are an ordered array, and not a random one. The dilute guest had no moment over 0.1 μB, so no cell has spin.", "tests": "On 15 ordered grain boundaries in 11 conductors, 25 Å of each crystal in the slab changed the resistance by at most 0.5%. Relaxing a region about 10 Å thicker around each of those boundaries changed its resistance by at most 2%. As a second code, SIESTA with TBtrans repeated 200 of our smaller ordered boundaries in PBEsol, on the same structures and by the same formula. Of those, 95 had a guest, and 183 were drawn at random. It gave no result on 2 more. Our DFT code's whole resistance differed from SIESTA's by a median 1.3%, and by at most 20%. In seven null tests, in which the guest was the host's own atom in a shaken supercell, the resistance came within 1.5% of the clean boundary's, and our margin for a real change is twice that. Without the refined run, what the guests add in the main method moved by a median 0.2% of the clean boundary's resistance, and by at most 3%, in 51 cells of 19 cases. A null test at copper's coherent twin was then 3.6% off, so without that run the margin is 7% at a boundary that reflects under a tenth.", "lab_check": "We found no usable measurement of what a known amount of an impurity adds to a boundary's resistance. On elemental metals' clean boundaries this method missed its lab check, as in earlier studies, since real polycrystals resisted up to several times as much.", "the_dilute_site": {"about": "In r²SCAN, PBEsol and RPBE, on r²SCAN's structures, scaled to each method's lattice, at a fixed length and at 0 K. A negative energy favours the boundary over the guest's lowest site in the bulk. In 20 tests, twice the area moved such an energy by about 0.04 eV on average (3 to 6% of the mean size), and by 0.2 eV at most. The lab check above isn't of these energies.", "sort": "an added atom", "distance_from_the_boundary's_plane_A": 0.65, "segregation_energy_eV": {"r²SCAN": -2.05, "PBEsol": -2.14, "RPBE": -1.88}}, "by_coverage": [{"guests_per_nm2": 1.64, "guests'_spacing_along_their_rows_and_between_those_A": [8.3, 7.3], "doubts": ["Some of these results are doubtful; see the notes after them."], "results": {"r²SCAN": {"specific_resistance_fOhm_m2": 0.704, "conductance_per_fOhm_m2": 0.7218, "perfect_crystal's_ballistic_conductance_per_fOhm_m2": 1.47, "percent_of_channels_reflected": 50.8, "program's_estimate_of_the_k_sum's_error_in_the_conductance_percent": 0.8}, "PBEsol": {"specific_resistance_fOhm_m2": 0.709, "conductance_per_fOhm_m2": 0.7173, "perfect_crystal's_ballistic_conductance_per_fOhm_m2": 1.46, "percent_of_channels_reflected": 50.8, "program's_estimate_of_the_k_sum's_error_in_the_conductance_percent": 0.8}, "LAK": {"specific_resistance_fOhm_m2": 0.707, "conductance_per_fOhm_m2": 0.721, "perfect_crystal's_ballistic_conductance_per_fOhm_m2": 1.47, "percent_of_channels_reflected": 51.0, "program's_estimate_of_the_k_sum's_error_in_the_conductance_percent": 0.8}}, "clean_boundary's_specific_resistance_fOhm_m2": {"r²SCAN": 0.576, "PBEsol": 0.58, "LAK": 0.579}, "added_resistance_fOhm_m2": {"r²SCAN": 0.128, "PBEsol": 0.129, "LAK": 0.127}, "added_as_percent_of_the_clean": {"r²SCAN": 22, "PBEsol": 22, "LAK": 22}, "agreement": "All 3 methods with a value have it raise the resistance, by 22%.", "in_r²SCAN": {"guest's_neighbours_within_1.25_times_its_shortest_bonds_A": {"Ru": [1.98, 2.08, 2.09, 2.17, 2.23]}, "widening_over_the_clean_boundary_A": 0.07, "grains'_slide_from_the_start_A": 0.05, "largest_change_in_a_distance_under_3.5_A_from_the_start_A": 0.03, "guest's_Bader_charge_e": -1.0}, "notes_on_the_results": {"doubts": ["In LAK this cell or the clean one lacks the second, refined self-consistent run, so their difference is less sure."]}}, {"guests_per_nm2": 3.28, "guests'_spacing_along_their_rows_and_between_those_A": [4.3, 7.2], "results": {"r²SCAN": {"specific_resistance_fOhm_m2": 0.74, "conductance_per_fOhm_m2": 0.703, "perfect_crystal's_ballistic_conductance_per_fOhm_m2": 1.46, "percent_of_channels_reflected": 52.0, "program's_estimate_of_the_k_sum's_error_in_the_conductance_percent": 0.7}, "PBEsol": {"specific_resistance_fOhm_m2": 0.734, "conductance_per_fOhm_m2": 0.7042, "perfect_crystal's_ballistic_conductance_per_fOhm_m2": 1.46, "percent_of_channels_reflected": 51.7, "program's_estimate_of_the_k_sum's_error_in_the_conductance_percent": 0.7}, "LAK": {"specific_resistance_fOhm_m2": 0.747, "conductance_per_fOhm_m2": 0.6997, "perfect_crystal's_ballistic_conductance_per_fOhm_m2": 1.47, "percent_of_channels_reflected": 52.3, "program's_estimate_of_the_k_sum's_error_in_the_conductance_percent": 0.8}}, "clean_boundary's_specific_resistance_fOhm_m2": {"r²SCAN": 0.576, "PBEsol": 0.58, "LAK": 0.579}, "added_resistance_fOhm_m2": {"r²SCAN": 0.163, "PBEsol": 0.154, "LAK": 0.168}, "added_as_percent_of_the_clean": {"r²SCAN": 28, "PBEsol": 26, "LAK": 29}, "agreement": "All 3 methods with a value have it raise the resistance, by 26% to 29%.", "in_r²SCAN": {"guest's_neighbours_within_1.25_times_its_shortest_bonds_A": {"Ru": [1.97, 2.12, 2.13, 2.21, 2.21, 2.3]}, "widening_over_the_clean_boundary_A": 0.13, "grains'_slide_from_the_start_A": 0.11, "largest_change_in_a_distance_under_3.5_A_from_the_start_A": 0.19, "guest's_Bader_charge_e": -1.01}}], "the_boundary": {"about": "In r²SCAN, for the clean boundary in the periodic bicrystal. A bond joins atoms within 3.24 Å. An atom is disturbed if its neighbours lie, as a root mean square, over a tenth of the shortest bond from their places in either grain.", "lattice_constants_A": [2.704, 2.704, 4.262], "energy_J_m2": 1.841, "excess_volume_A3_per_A2": 0.29, "repeat's_area_A2": 30.5, "the_boundary's_plane_is": "no mirror or glide plane", "disturbed_atoms_per_nm2": 32.8, "net_bonds_missing_per_nm2": 9.8, "shortest_distances_A": {"bicrystal": {"Ru–Ru": 2.38}, "bulk": {"Ru–Ru": 2.64}}}, "structure_at_3.28_guests_per_nm2": {"guest's_place_among_the_atoms_between_counted_from_0": 21, "repeat_in_the_plane_A": [[4.2623, 0.0, 0.0], [0.0, 7.1544, 0.0]], "lower_crystal": {"fills_the_heights_below_A": 3.18, "vectors_A": [[4.2623, 0.0, 0.0], [0.0, 7.1544, 0.0], [0.0, -2.5551, 0.8851]], "atoms_A": [["Ru", 1.064, 1.73, 5.688], ["Ru", 3.195, 3.263, 5.983]]}, "atoms_between_A": [["Ru", 3.195, 3.772, 3.33], ["Ru", 1.064, 6.839, 3.913], ["Ru", 3.195, 1.217, 4.215], ["Ru", 1.063, 4.281, 4.805], ["Ru", 3.195, 5.818, 5.088], ["Ru", 1.063, 1.726, 5.693], ["Ru", 3.195, 3.257, 5.986], ["Ru", 1.065, 6.337, 6.554], ["Ru", 3.194, 0.709, 6.897], ["Ru", 1.065, 3.774, 7.462], ["Ru", 3.196, 5.315, 7.716], ["Ru", 1.062, 1.209, 8.37], ["Ru", 3.191, 2.741, 8.685], ["Ru", 1.062, 5.831, 9.155], ["Ru", 3.197, 0.196, 9.535], ["Ru", 1.064, 3.261, 10.148], ["Ru", 3.197, 4.776, 10.294], ["Ru", 1.052, 0.779, 11.087], ["Ru", 3.199, 2.279, 11.385], ["Ru", 1.037, 5.341, 11.673], ["Ru", 3.679, 7.065, 12.901], ["O", 1.714, 7.05, 12.906], ["Ru", 1.049, 2.84, 12.902], ["Ru", 3.196, 4.416, 12.906], ["Ru", 1.037, 5.343, 14.137], ["Ru", 3.199, 2.278, 14.423], ["Ru", 1.049, 0.778, 14.72], ["Ru", 3.196, 4.771, 15.514], ["Ru", 1.062, 3.257, 15.667], ["Ru", 3.195, 0.192, 16.274], ["Ru", 1.06, 5.829, 16.655], ["Ru", 3.189, 2.738, 17.129], ["Ru", 1.06, 1.206, 17.442], ["Ru", 3.194, 5.311, 18.091], ["Ru", 1.063, 3.772, 18.345], ["Ru", 3.192, 0.702, 18.914], ["Ru", 1.062, 6.329, 19.256], ["Ru", 3.192, 3.251, 19.819], ["Ru", 1.061, 1.717, 20.116], ["Ru", 3.193, 5.811, 20.725], ["Ru", 1.06, 4.273, 21.004], ["Ru", 3.192, 1.212, 21.598]], "upper_crystal": {"fills_the_heights_above_A": 21.744, "vectors_A": [[-4.2623, 0.0, 0.0], [0.0, -7.1544, 0.0], [0.0, 2.5551, 0.8851]], "atoms_A": [["Ru", 3.192, 5.303, 18.056], ["Ru", 1.061, 3.77, 18.351]]}}, "run_times": ["r²SCAN relaxation between two leads, in our DFT code, 2 runs (73 to 147 atoms): 12 to 23 s each on one H200.", "r²SCAN relaxation of a bicrystal and its third vector, in our DFT code, 2 runs (108 to 109 atoms): 13 to 15 s each on one H200.", "r²SCAN transmission in our DFT code, 3 runs (109 to 219 atoms): 338 to 7,070 s each on one H200.", "PBEsol transmission in our DFT code, 2 runs (109 to 219 atoms): 261 to 4,061 s each on one H200.", "transmission in our DFT code, with no result as it passed its time limit: 7,204 s on one H200.", "LAK transmission in our DFT code, in which at least one calculation stopped for want of memory (219 atoms): 700 s on 32 vCPUs (AMD EPYC).", "LAK transmission in our DFT code, 2 runs (110 to 219 atoms): 288 to 2,166 s each on one H200.", "LAK transmission in our DFT code (109 atoms): 543 s on one H100.", "r²SCAN relaxation of a bicrystal and its third vector, in our DFT code, 2 runs (54 to 55 atoms): 63 to 150 s each on 16 vCPUs (AMD EPYC).", "r²SCAN relaxation between two leads, in our DFT code (74 atoms): 15 s on one H100.", "PBEsol transmission in our DFT code (110 atoms): 1,497 s on one H100."]}